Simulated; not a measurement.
{"material": "Ge₀.₈₇₅Sn₀.₁₂₅/Zn₀.₈₁₂₅Cd₀.₁₈₇₅Se on ZnSe₀.₈₁₂₅Te₀.₁₈₇₅(110)", "family": "junctions between semiconductors of different families", "design": {"substrate": "ZnSe0.8125Te0.1875", "face": "110", "first": "Ge0.875Sn0.125", "second": "Zn0.8125Cd0.1875Se"}, "junction": "Ge₀.₈₇₅Sn₀.₁₂₅/Zn₀.₈₁₂₅Cd₀.₁₈₇₅Se on ZnSe₀.₈₁₂₅Te₀.₁₈₇₅(110)", "substrate": "ZnSe0.8125Te0.1875", "face": "110", "method": "VASP. Each layer is strained to the substrate's lattice and relaxed in r²SCAN+rVV10. Its band edges are HSE06's, plus the shift that spin–orbit coupling gives the valence edge in r²SCAN. A superlattice of the two, relaxed in r²SCAN, lines them up. An alloy's conduction edge is the centre of its lowest unfolded valley. Its valence edge comes from the centre of its cell's three top levels, split again by the standard three-band formula, with its parents' calculated splitting under this strain and the cell's own strength of spin–orbit coupling.", "check_against_measurements": {"summary": "Against 14 measured junctions between families, the barrier for holes missed by 0.38 eV on average and by up to 0.75. Ten have germanium or its tin alloy as one side, six of them from one laboratory, and all ten steps came out too large in size. Only two join a III–V to a II–VI, and both came out about 0.2 eV too small. The other two, with silicon and copper chloride, came out 0.6 eV too small, and silicon-rich layers were left out of these rules after that was seen. Ten were measured on (001), where the offset depends on the interface's make-up, and all were calculated on (110). Barriers for electrons missed by 0.34 on average, their changes were no better than predicting none, and the gaps weren't scored.", "properties": {"barrier for holes": {"bar": "missed, with values 0.38 eV off on average against a bar of 0.34, though its error in a change is 0.17 where predicting no change has 0.49", "least_change_taken_as_resolved": "0.65 eV"}}, "failed": {"barrier for electrons": "an error in a change of 0.34 eV, against a bar of 0.17 and 0.33 for predicting no change"}}, "limits": "The atoms are at rest and the interfaces abrupt. Each layer is taken as coherent and uniform, whether or not it could be grown so. This method's gaps are mostly too small, by up to about 0.3 eV in cubic III–V compounds, 0.5 in cubic II–VI ones and 0.9 in ZnO, so it can close a narrow gap that is really open. Real interfaces between families mix and dope each other, which is left out. Against the centre of the top levels in cells of 256 atoms, in r²SCAN without spin–orbit coupling, an alloy's valence edge was mostly within 0.04 eV, but up to 0.12 too low in alloys of very unlike anions, whose highest, partly localised level lay up to 0.18 above it. The small cell also mixes the valleys, so the conduction edge can lie 0.3 eV above the cell's lowest level, and is then uncertain by about 0.1.", "definition": "A barrier is the step in energy that a carrier meets in passing from the first layer into the second, as the mean of the superlattice's two interfaces. For electrons it is the second layer's conduction edge less the first's, and for holes the first layer's valence edge less the second's.", "barriers_eV": {"HSE06": {"electrons": 0.09, "holes": 1.677}, "HSE06 with spin–orbit coupling": {"electrons": 0.09, "holes": 1.674}}, "alignment_as_calculated": "of type I, with both carriers in the first layer, though its smaller barrier is near enough to zero for the method's error to change the type", "first_layer": {"material": "Ge0.875Sn0.125", "cell": "one special quasirandom structure of 32 atoms", "unstrained_a_by_Vegards_law_A": 5.761, "mean_strain_in_plane_percent": -0.54, "strain_along_growth_axis_percent": 0.44, "mean_tensile_stress_in_plane_GPa": -1.0, "mean_bond_lengths_A": {"Ge–Ge": 2.46, "Ge–Sn": 2.584, "Sn–Sn": 2.705}, "band_gap_eV": {"HSE06": 0.422, "HSE06 with spin–orbit coupling": 0.306}, "HSE06_valleys_above_conduction_edge_eV": {"Γ": [0.0], "L": [0.23, 0.16, 0.09, 0.09], "Δ": [0.52, 0.51, 0.42], "X": [0.67, 0.6, 0.54]}, "splitting_of_top_two_valence_bands_from_its_parents_under_this_strain_eV": 0.045, "small_cells_own_highest_level_above_the_valence_edge_eV": 0.015, "structure_before_relaxing": {"cell_A": [[8.103, 0.0, 0.0], [0.0, 11.46, 0.0], [0.0, 0.0, 8.174]], "symbols": ["Ge", "Ge", "Ge", "Ge", "Ge", "Ge", "Ge", "Sn", "Ge", "Ge", "Ge", "Ge", "Ge", "Sn", "Ge", "Sn", "Ge", "Ge", "Ge", "Ge", "Ge", "Ge", "Ge", "Ge", "Ge", "Ge", "Ge", "Ge", "Ge", "Ge", "Sn", "Ge"], "positions_A": [[0.0, 0.0, 1.022], [0.0, 1.432, 3.065], [2.026, 2.865, 3.065], [2.026, 4.298, 1.022], [0.0, 0.0, 5.109], [0.0, 1.432, 7.152], [2.026, 2.865, 7.152], [2.026, 4.298, 5.109], [0.0, 5.73, 1.022], [0.0, 7.162, 3.065], [2.026, 8.595, 3.065], [2.026, 10.028, 1.022], [0.0, 5.73, 5.109], [0.0, 7.162, 7.152], [2.026, 8.595, 7.152], [2.026, 10.028, 5.109], [4.052, 0.0, 1.022], [4.052, 1.432, 3.065], [6.078, 2.865, 3.065], [6.078, 4.298, 1.022], [4.052, 0.0, 5.109], [4.052, 1.432, 7.152], [6.078, 2.865, 7.152], [6.078, 4.298, 5.109], [4.052, 5.73, 1.022], [4.052, 7.162, 3.065], [6.078, 8.595, 3.065], [6.078, 10.028, 1.022], [4.052, 5.73, 5.109], [4.052, 7.162, 7.152], [6.078, 8.595, 7.152], [6.078, 10.028, 5.109]]}, "structure_after_relaxing": {"cell_A": [[8.103, 0.0, 0.0], [0.0, 11.46, 0.0], [0.0, 0.0, 8.183]], "symbols": ["Ge", "Ge", "Ge", "Ge", "Ge", "Ge", "Ge", "Sn", "Ge", "Ge", "Ge", "Ge", "Ge", "Sn", "Ge", "Sn", "Ge", "Ge", "Ge", "Ge", "Ge", "Ge", "Ge", "Ge", "Ge", "Ge", "Ge", "Ge", "Ge", "Ge", "Sn", "Ge"], "positions_A": [[0.001, 0.004, 1.043], [-0.015, 1.454, 3.04], [2.039, 2.775, 2.984], [2.04, 4.242, 1.057], [-0.063, 0.103, 5.097], [-0.032, 1.429, 7.192], [2.023, 2.794, 7.25], [2.035, 4.249, 5.089], [-0.004, 5.607, 1.122], [-0.034, 7.153, 3.027], [2.024, 8.518, 2.985], [2.046, 10.034, 1.046], [-0.083, 5.711, 5.0], [0.053, 7.076, 7.185], [2.121, 8.587, 7.257], [2.042, 10.034, 5.105], [4.057, 0.024, 1.058], [4.063, 1.452, 3.039], [6.057, 2.87, 3.052], [6.062, 4.266, 1.041], [4.117, 0.125, 5.084], [4.08, 1.432, 7.193], [6.076, 2.892, 7.178], [6.053, 4.28, 5.096], [4.056, 5.686, 1.042], [4.08, 7.161, 3.04], [6.075, 8.629, 3.045], [6.068, 10.122, 1.123], [4.116, 5.79, 5.103], [4.018, 7.088, 7.196], [6.004, 8.716, 7.163], [6.066, 10.138, 5.0]]}}, "second_layer": {"material": "Zn0.8125Cd0.1875Se", "cell": "one special quasirandom structure of 32 atoms", "unstrained_a_by_Vegards_law_A": 5.735, "mean_strain_in_plane_percent": -0.09, "strain_along_growth_axis_percent": 0.03, "mean_tensile_stress_in_plane_GPa": -0.1, "mean_bond_lengths_A": {"Cd–Se": 2.613, "Zn–Se": 2.454}, "band_gap_eV": {"HSE06": 2.189, "HSE06 with spin–orbit coupling": 2.069}, "HSE06_valleys_above_conduction_edge_eV": {"Γ": [0.0], "L": [1.37, 1.37, 1.36, 1.36], "X": [1.67, 1.65, 1.6], "Δ": [1.78, 1.78, 1.74]}, "splitting_of_top_two_valence_bands_from_its_parents_under_this_strain_eV": 0.006, "small_cells_own_highest_level_above_the_valence_edge_eV": 0.007, "structure_before_relaxing": {"cell_A": [[8.103, 0.0, 0.0], [0.0, 11.46, 0.0], [0.0, 0.0, 8.115]], "symbols": ["Zn", "Se", "Zn", "Se", "Zn", "Se", "Zn", "Se", "Zn", "Se", "Zn", "Se", "Zn", "Se", "Zn", "Se", "Zn", "Se", "Zn", "Se", "Cd", "Se", "Cd", "Se", "Zn", "Se", "Zn", "Se", "Cd", "Se", "Zn", "Se"], "positions_A": [[0.0, 0.0, 1.014], [0.0, 1.432, 3.043], [2.026, 2.865, 3.043], [2.026, 4.298, 1.014], [0.0, 0.0, 5.072], [0.0, 1.432, 7.1], [2.026, 2.865, 7.1], [2.026, 4.298, 5.072], [0.0, 5.73, 1.014], [0.0, 7.162, 3.043], [2.026, 8.595, 3.043], [2.026, 10.028, 1.014], [0.0, 5.73, 5.072], [0.0, 7.162, 7.1], [2.026, 8.595, 7.1], [2.026, 10.028, 5.072], [4.052, 0.0, 1.014], [4.052, 1.432, 3.043], [6.078, 2.865, 3.043], [6.078, 4.298, 1.014], [4.052, 0.0, 5.072], [4.052, 1.432, 7.1], [6.078, 2.865, 7.1], [6.078, 4.298, 5.072], [4.052, 5.73, 1.014], [4.052, 7.162, 3.043], [6.078, 8.595, 3.043], [6.078, 10.028, 1.014], [4.052, 5.73, 5.072], [4.052, 7.162, 7.1], [6.078, 8.595, 7.1], [6.078, 10.028, 5.072]]}, "structure_after_relaxing": {"cell_A": [[8.103, 0.0, 0.0], [0.0, 11.46, 0.0], [0.0, 0.0, 8.113]], "symbols": ["Zn", "Se", "Zn", "Se", "Zn", "Se", "Zn", "Se", "Zn", "Se", "Zn", "Se", "Zn", "Se", "Zn", "Se", "Zn", "Se", "Zn", "Se", "Cd", "Se", "Cd", "Se", "Zn", "Se", "Zn", "Se", "Cd", "Se", "Zn", "Se"], "positions_A": [[0.017, -0.029, 1.03], [0.001, 1.402, 3.026], [1.989, 2.865, 3.005], [2.012, 4.326, 1.016], [0.023, -0.035, 5.042], [0.105, 1.305, 7.099], [1.982, 2.868, 7.141], [1.918, 4.199, 5.075], [0.021, 5.761, 1.029], [0.013, 7.165, 3.032], [1.992, 8.594, 3.01], [2.014, 10.022, 1.029], [0.026, 5.759, 5.055], [-0.0, 7.138, 7.11], [1.989, 8.586, 7.143], [1.927, 9.899, 5.068], [4.029, -0.027, 1.038], [4.053, 1.528, 2.934], [6.116, 2.862, 2.994], [6.08, 4.426, 1.117], [4.042, -0.028, 5.042], [3.942, 1.431, 7.205], [6.117, 2.867, 7.136], [6.184, 4.298, 4.959], [4.024, 5.766, 1.033], [4.047, 7.287, 2.941], [6.118, 8.604, 3.002], [6.086, 10.057, 1.014], [4.023, 5.76, 5.06], [4.052, 7.259, 7.207], [6.114, 8.597, 7.139], [6.186, 9.928, 5.07]]}}, "superlattice_before_relaxing": {"cell_A": [[8.103, 0.0, 0.0], [0.0, 11.46, 0.0], [0.0, 0.0, 32.592]], "symbols": ["Ge", "Ge", "Ge", "Ge", "Ge", "Ge", "Ge", "Sn", "Ge", "Ge", "Ge", "Ge", "Ge", "Sn", "Ge", "Sn", "Ge", "Ge", "Ge", "Ge", "Ge", "Ge", "Ge", "Ge", "Ge", "Ge", "Ge", "Ge", "Ge", "Ge", "Sn", "Ge", "Ge", "Ge", "Ge", "Ge", "Ge", "Ge", "Ge", "Sn", "Ge", "Ge", "Ge", "Ge", "Ge", "Sn", "Ge", "Sn", "Ge", "Ge", "Ge", "Ge", "Ge", "Ge", "Ge", "Ge", "Ge", "Ge", "Ge", "Ge", "Ge", "Ge", "Sn", "Ge", "Zn", "Se", "Zn", "Se", "Zn", "Se", "Zn", "Se", "Zn", "Se", "Zn", "Se", "Zn", "Se", "Zn", "Se", "Zn", "Se", "Zn", "Se", "Cd", "Se", "Cd", "Se", "Zn", "Se", "Zn", "Se", "Cd", "Se", "Zn", "Se", "Zn", "Se", "Zn", "Se", "Zn", "Se", "Zn", "Se", "Zn", "Se", "Zn", "Se", "Zn", "Se", "Zn", "Se", "Zn", "Se", "Zn", "Se", "Cd", "Se", "Cd", "Se", "Zn", "Se", "Zn", "Se", "Cd", "Se", "Zn", "Se"], "positions_A": [[0.001, 0.004, 1.043], [8.089, 1.454, 3.04], [2.039, 2.775, 2.984], [2.04, 4.242, 1.057], [8.041, 0.103, 5.097], [8.071, 1.429, 7.192], [2.023, 2.794, 7.25], [2.035, 4.249, 5.089], [8.099, 5.607, 1.122], [8.07, 7.153, 3.027], [2.024, 8.518, 2.985], [2.046, 10.034, 1.046], [8.021, 5.711, 5.0], [0.053, 7.076, 7.185], [2.121, 8.587, 7.257], [2.042, 10.034, 5.105], [4.057, 0.024, 1.058], [4.063, 1.452, 3.039], [6.057, 2.87, 3.052], [6.062, 4.266, 1.041], [4.117, 0.125, 5.084], [4.08, 1.432, 7.193], [6.076, 2.892, 7.178], [6.053, 4.28, 5.096], [4.056, 5.686, 1.042], [4.08, 7.161, 3.04], [6.075, 8.629, 3.045], [6.068, 10.122, 1.123], [4.116, 5.79, 5.103], [4.018, 7.088, 7.196], [6.004, 8.716, 7.163], [6.066, 10.138, 5.0], [0.001, 0.004, 9.226], [8.089, 1.454, 11.223], [2.039, 2.775, 11.167], [2.04, 4.242, 9.24], [8.041, 0.103, 13.281], [8.071, 1.429, 15.375], [2.023, 2.794, 15.433], [2.035, 4.249, 13.272], [8.099, 5.607, 9.305], [8.07, 7.153, 11.21], [2.024, 8.518, 11.168], [2.046, 10.034, 9.229], [8.021, 5.711, 13.183], [0.053, 7.076, 15.368], [2.121, 8.587, 15.44], [2.042, 10.034, 13.288], [4.057, 0.024, 9.241], [4.063, 1.452, 11.222], [6.057, 2.87, 11.236], [6.062, 4.266, 9.225], [4.117, 0.125, 13.267], [4.08, 1.432, 15.376], [6.076, 2.892, 15.361], [6.053, 4.28, 13.28], [4.056, 5.686, 9.225], [4.08, 7.161, 11.223], [6.075, 8.629, 11.229], [6.068, 10.122, 9.307], [4.116, 5.79, 13.286], [4.018, 7.088, 15.379], [6.004, 8.716, 15.346], [6.066, 10.138, 13.183], [0.017, 11.431, 17.396], [0.001, 1.402, 19.392], [1.989, 2.865, 19.372], [2.012, 4.326, 17.383], [0.023, 11.425, 21.409], [0.105, 1.305, 23.465], [1.982, 2.868, 23.507], [1.918, 4.199, 21.441], [0.021, 5.761, 17.395], [0.013, 7.165, 19.398], [1.992, 8.594, 19.376], [2.014, 10.022, 17.396], [0.026, 5.759, 21.421], [8.103, 7.138, 23.476], [1.989, 8.586, 23.509], [1.927, 9.899, 21.434], [4.029, 11.433, 17.404], [4.053, 1.528, 19.3], [6.116, 2.862, 19.361], [6.08, 4.426, 17.483], [4.042, 11.432, 21.409], [3.942, 1.431, 23.571], [6.117, 2.867, 23.503], [6.184, 4.298, 21.325], [4.024, 5.766, 17.4], [4.047, 7.287, 19.307], [6.118, 8.604, 19.369], [6.086, 10.057, 17.381], [4.023, 5.76, 21.426], [4.052, 7.259, 23.573], [6.114, 8.597, 23.506], [6.186, 9.928, 21.436], [0.017, 11.431, 25.509], [0.001, 1.402, 27.505], [1.989, 2.865, 27.484], [2.012, 4.326, 25.495], [0.023, 11.425, 29.521], [0.105, 1.305, 31.578], [1.982, 2.868, 31.62], [1.918, 4.199, 29.554], [0.021, 5.761, 25.508], [0.013, 7.165, 27.511], [1.992, 8.594, 27.488], [2.014, 10.022, 25.508], [0.026, 5.759, 29.534], [8.103, 7.138, 31.589], [1.989, 8.586, 31.622], [1.927, 9.899, 29.547], [4.029, 11.433, 25.517], [4.053, 1.528, 27.413], [6.116, 2.862, 27.473], [6.08, 4.426, 25.596], [4.042, 11.432, 29.521], [3.942, 1.431, 31.684], [6.117, 2.867, 31.615], [6.184, 4.298, 29.438], [4.024, 5.766, 25.512], [4.047, 7.287, 27.42], [6.118, 8.604, 27.481], [6.086, 10.057, 25.493], [4.023, 5.76, 29.539], [4.052, 7.259, 31.686], [6.114, 8.597, 31.618], [6.186, 9.928, 29.549]]}, "superlattice_after_relaxing": {"cell_A": [[8.103, 0.0, 0.0], [0.0, 11.46, 0.0], [0.0, 0.0, 32.592]], "symbols": ["Ge", "Ge", "Ge", "Ge", "Ge", "Ge", "Ge", "Sn", "Ge", "Ge", "Ge", "Ge", "Ge", "Sn", "Ge", "Sn", "Ge", "Ge", "Ge", "Ge", "Ge", "Ge", "Ge", "Ge", "Ge", "Ge", "Ge", "Ge", "Ge", "Ge", "Sn", "Ge", "Ge", "Ge", "Ge", "Ge", "Ge", "Ge", "Ge", "Sn", "Ge", "Ge", "Ge", "Ge", "Ge", "Sn", "Ge", "Sn", "Ge", "Ge", "Ge", "Ge", "Ge", "Ge", "Ge", "Ge", "Ge", "Ge", "Ge", "Ge", "Ge", "Ge", "Sn", "Ge", "Zn", "Se", "Zn", "Se", "Zn", "Se", "Zn", "Se", "Zn", "Se", "Zn", "Se", "Zn", "Se", "Zn", "Se", "Zn", "Se", "Zn", "Se", "Cd", "Se", "Cd", "Se", "Zn", "Se", "Zn", "Se", "Cd", "Se", "Zn", "Se", "Zn", "Se", "Zn", "Se", "Zn", "Se", "Zn", "Se", "Zn", "Se", "Zn", "Se", "Zn", "Se", "Zn", "Se", "Zn", "Se", "Zn", "Se", "Cd", "Se", "Cd", "Se", "Zn", "Se", "Zn", "Se", "Cd", "Se", "Zn", "Se"], "positions_A": [[-0.015, -0.004, 1.168], [8.069, 1.648, 3.015], [2.03, 2.966, 2.9], [2.005, 4.41, 0.93], [8.034, 0.303, 5.084], [8.068, 1.62, 7.181], [2.017, 2.984, 7.253], [2.038, 4.389, 5.056], [8.099, 5.823, 1.148], [8.064, 7.395, 3.029], [2.023, 8.719, 3.035], [2.002, 10.057, 0.994], [8.02, 5.857, 4.941], [0.055, 7.245, 7.126], [2.113, 8.772, 7.264], [2.041, 10.244, 5.132], [4.045, -0.028, 1.163], [4.067, 1.625, 2.989], [6.052, 3.081, 3.076], [6.075, 4.466, 1.076], [4.107, 0.343, 5.07], [4.078, 1.631, 7.182], [6.076, 3.079, 7.205], [6.043, 4.445, 5.132], [4.033, 5.802, 1.2], [4.069, 7.37, 3.1], [6.058, 8.843, 3.035], [6.08, 10.075, 0.926], [4.106, 5.952, 5.116], [4.011, 7.273, 7.187], [6.006, 8.896, 7.141], [6.051, 10.349, 4.99], [-0.002, 0.187, 9.2], [8.091, 1.636, 11.19], [2.038, 2.967, 11.179], [2.036, 4.437, 9.243], [8.043, 0.293, 13.241], [8.064, 1.48, 15.392], [2.03, 2.816, 15.318], [2.034, 4.472, 13.285], [8.097, 5.806, 9.274], [8.071, 7.343, 11.185], [2.026, 8.699, 11.17], [2.039, 10.218, 9.233], [8.015, 5.939, 13.181], [0.05, 7.099, 15.494], [2.112, 8.617, 15.334], [2.041, 10.223, 13.287], [4.055, 0.202, 9.206], [4.063, 1.635, 11.179], [6.061, 3.051, 11.232], [6.064, 4.458, 9.234], [4.116, 0.31, 13.214], [4.101, 1.477, 15.369], [6.082, 2.935, 15.213], [6.059, 4.49, 13.255], [4.056, 5.873, 9.207], [4.082, 7.346, 11.188], [6.076, 8.811, 11.232], [6.069, 10.3, 9.299], [4.125, 6.003, 13.249], [4.031, 7.15, 15.41], [6.026, 8.773, 15.29], [6.068, 10.329, 13.194], [0.011, 11.458, 17.301], [0.022, 1.214, 19.46], [1.999, 2.654, 19.466], [2.057, 4.103, 17.466], [0.029, 11.218, 21.447], [0.105, 1.126, 23.483], [1.991, 2.681, 23.516], [1.925, 4.044, 21.479], [0.021, 5.511, 17.46], [0.021, 6.958, 19.447], [2.0, 8.405, 19.348], [2.049, 9.979, 17.416], [0.028, 5.59, 21.477], [8.106, 6.957, 23.52], [1.995, 8.401, 23.508], [1.933, 9.694, 21.422], [4.06, 11.484, 17.295], [4.05, 1.349, 19.369], [6.123, 2.633, 19.35], [6.061, 4.144, 17.391], [4.052, 11.221, 21.444], [3.954, 1.25, 23.586], [6.121, 2.701, 23.453], [6.186, 4.138, 21.269], [4.047, 5.632, 17.27], [4.054, 7.087, 19.266], [6.121, 8.389, 19.422], [6.079, 10.061, 17.592], [4.027, 5.602, 21.425], [4.055, 7.072, 23.592], [6.114, 8.405, 23.537], [6.194, 9.724, 21.476], [0.016, 11.255, 25.528], [0.0, 1.231, 27.519], [1.993, 2.684, 27.462], [2.015, 4.145, 25.491], [0.022, 11.243, 29.526], [0.102, 1.205, 31.58], [1.965, 2.863, 31.671], [1.919, 4.027, 29.503], [0.022, 5.574, 25.539], [0.012, 6.995, 27.525], [1.997, 8.419, 27.469], [2.016, 9.847, 25.495], [0.018, 5.562, 29.524], [8.097, 7.03, 31.557], [1.96, 8.582, 31.687], [1.93, 9.736, 29.511], [4.032, 11.257, 25.536], [4.054, 1.348, 27.434], [6.112, 2.687, 27.453], [6.082, 4.237, 25.569], [4.045, 11.265, 29.555], [3.935, 1.342, 31.701], [6.126, 2.847, 31.717], [6.176, 4.114, 29.416], [4.028, 5.582, 25.535], [4.048, 7.1, 27.45], [6.112, 8.425, 27.47], [6.085, 9.881, 25.499], [4.024, 5.58, 29.588], [4.039, 7.169, 31.715], [6.122, 8.559, 31.663], [6.182, 9.763, 29.513]]}, "run_times": ["r²SCAN+rVV10 relaxation of a strained layer in VASP, 2 runs (32 atoms): 1,652 to 1,833 s each on 16 vCPUs (AMD EPYC).", "r²SCAN and HSE06 levels of a strained layer in VASP, 2 runs (32 atoms): 1,432 to 3,525 s each on 16 vCPUs (AMD EPYC, Intel Xeon).", "r²SCAN levels of a strained layer, without and with spin–orbit coupling, in VASP, 2 runs (32 atoms): 501 to 1,191 s each on 16 vCPUs (AMD EPYC).", "r²SCAN relaxation of the superlattice in VASP (128 atoms): 2,352 s on 60 vCPUs (Intel Xeon)."]}